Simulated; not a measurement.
{"formula": "BaTiO3", "space_group": "R3m", "property": "a dopant's or impurity's charge states, levels and formation energy", "of": {"defect": "interstitial Ar"}, "series": ["Guests between the atoms in BaTiO3 (R3m)", "Ar between the atoms in different crystals"], "results": {"r²SCAN": {"method": {"name": "r²SCAN supercell at one k-point, searched from several starting structures in PBEsol, corrected for its size, and set against HSE06's band edges, with the energies of the states that are stable or nearly so from a larger supercell of 130 atoms", "program": "VASP 6.6.1 for the supercells and the alignment of the band edges, and our DFT code for the host's permittivities, gap in HSE06 and competing phases, with our own scripts for the search, the relaxations and the size correction", "known_error": "As it's run here, against 10 measured levels of interstitials (all in Si or Ge), this method was 0.08 eV off on average, or 7% of the gap (18% at worst), where guessing mid-gap is 27% off. Any that it didn't find in the gap (2) count as at its edge. That passed our mark. The tests of the method as it's run here weren't blind: the calculation, and our rules for which values count, were refined after results on those cases had been seen, though nothing was fitted to them. Formation energies were checked only for 8 interstitial 3d metals in Si, and were 0.43 eV (16%) from measured ones on average, and mostly too low.", "formation_energies": "They are VASP's, all lowered by 0.37 eV, which is our DFT code's difference from it on single points at a charge of +2, each with its own elements. That is because VASP's PAW files here are lighter. At a charge of +4 the shifted energy still lies about 0.27 eV above our DFT code's. The codes' difference can change with the guest's valence and bonds, so at another charge most of that shift may not apply."}, "values": {"host_band_gap_in_HSE06_eV": 3.96, "stable_charges": [3, 2, 0], "further_charges_may_be_stable": true, "transition_levels": [{"charges": "+3/+2", "above_valence_band_eV": 0.81, "below_conduction_band_eV": 3.15}, {"charges": "+2/0", "above_valence_band_eV": 2.4, "below_conduction_band_eV": 1.56}], "formation_energy_with_fermi_level_at_valence_band_top_eV": {"+3": 2.32, "+2": 3.13, "+1": 6.18, "0": 7.93}, "formation_energy_with_fermi_level_in_mid_gap_eV": 7.09, "growth_for_these_energies": {"favours_the_defect": "most", "chemical_potentials_from_elements_at_0_K_eV": {"Ar": 0.0}, "in_equilibrium_with": ["elemental Ar"]}, "unpaired_electrons": {"+3": 1, "+2": 0, "0": 0}, "capture_of_a_carrier": {"charge_before": 3, "captures": "electron", "zero_phonon_line_eV": 3.15, "relaxation_energy_eV": 0.94, "mean_phonon_energy_meV": 90, "huang_rhys_factor": 10.5, "classical_barrier_to_nonradiative_capture_eV": 1.3, "emission_peak_if_radiative_eV": 2.21, "emission_width_at_300_K_eV": 0.7}}, "bader_charges": {"method": "Bader's partition of r²SCAN's density in our DFT code, on VASP's structures and spins, in units of e. They are usually much smaller than formal charges.", "by_the_cell's_charge": {"+4": {"guest": -0.01, "nearest_neighbours": [{"element": "Ba", "count": 3, "mean_charge": 1.59, "in_the_perfect_crystal": 1.58}, {"element": "Ti", "count": 2, "mean_charge": 2.23, "in_the_perfect_crystal": 2.3}, {"element": "O", "count": 4, "mean_charge": -1.11, "in_the_perfect_crystal": -1.29}]}, "+3": {"guest": -0.03, "nearest_neighbours": [{"element": "Ba", "count": 1, "mean_charge": 1.59, "in_the_perfect_crystal": 1.58}, {"element": "Ti", "count": 2, "mean_charge": 2.23, "in_the_perfect_crystal": 2.3}, {"element": "O", "count": 7, "mean_charge": -1.14, "in_the_perfect_crystal": -1.29}]}, "+2": {"guest": -0.02, "nearest_neighbours": [{"element": "Ti", "count": 2, "mean_charge": 2.23, "in_the_perfect_crystal": 2.3}, {"element": "O", "count": 5, "mean_charge": -1.15, "in_the_perfect_crystal": -1.29}]}, "0": {"guest": -0.04, "nearest_neighbours": [{"element": "Ba", "count": 4, "mean_charge": 1.56, "in_the_perfect_crystal": 1.58}, {"element": "Ti", "count": 2, "mean_charge": 2.22, "in_the_perfect_crystal": 2.3}, {"element": "O", "count": 7, "mean_charge": -1.27, "in_the_perfect_crystal": -1.29}]}}}, "second_code": {"method": "Our DFT code repeated the stable states in r²SCAN as single points on VASP's structures and spins, with its own PAW files and its own energies of the elements. It then searched each for a lower electronic state, with the spin free and the atoms held. The structures, the band edges, any change in a larger supercell and any hydrogen-like estimate are taken from the first calculation, so those aren't checked.", "levels_above_valence_band": {"(+3/+2)": {"VASP_eV": 0.81, "dft_eV": 0.88, "difference_as_percent_of_the_gap": 1.6}, "(+2/0)": {"VASP_eV": 2.4, "dft_eV": 2.38, "difference_as_percent_of_the_gap": -0.5}}, "formation_energy_from_the_elements_in_mid_gap": {"VASP_eV": 7.46, "dft_eV": 7.09, "difference_as_percent": -4.9}, "search_by_charge": {"+4": "It found no state more than 0.05 eV lower.", "+3": "It found no state more than 0.05 eV lower.", "+2": "It found no state more than 0.05 eV lower.", "0": "It found no state more than 0.05 eV lower."}}, "g0w0": {"method": "Our DFT code ran G₀W₀ from r²SCAN, without spin–orbit coupling, on the host's own cell, with a k-mesh of 4×4×4, and on the defect's closed shells, with the supercell's 60 sites and one k-point. A closed shell's quasiparticle gives the level with the atoms held, and our own code corrects that for the cell's size, taking its charge as a point. VASP's energy of the relaxation that follows is added where an electron leaves, and subtracted where one arrives. A level that takes several electrons at once is the mean of its steps. These levels weren't converged in the cell's size or checked against measurements, and a d or f level can depend strongly on the functional from which G₀W₀ starts.", "host's_gap_eV": 4.08, "levels": {"(+3/+2)": {"r²SCAN's_level_as_percent_of_HSE06's_gap": 20, "G₀W₀'s_level_above_its_valence_band_eV": 0.44, "as_percent_of_its_gap": 11, "steps": [{"from_charge": 2, "to_charge": 3, "G₀W₀'s_level_with_the_atoms_held_eV": -0.2, "r²SCAN's_relaxation_energy_eV": 0.59, "change_in_a_larger_supercell_eV": 0.05}]}}}}, "HSE06": {"method": {"name": "HSE06 supercell at one k-point, with the atoms relaxed from where r²SCAN left them after a search in PBEsol, and corrected for its size, with r²SCAN's changes of energy in a larger supercell of 130 atoms", "program": "Our DFT code, after the semilocal runs in VASP 6.6.1, with our own scripts for the search, the relaxations and the size correction", "known_error": "As it's run here, against 9 measured levels of interstitials (all in Si or Ge), this method was 0.13 eV off on average, or 12% of the gap (28% at worst), where guessing mid-gap is 26% off. Any that it didn't find in the gap (2) count as at its edge. That missed our pass mark, since it lacked over a fifth of the levels. It gave no value for 1 more. The tests of the method as it's run here weren't blind: the calculation, and our rules for which values count, were refined after results on those cases had been seen, though nothing was fitted to them."}, "values": {"host_band_gap_eV": 4.16, "stable_charges": [4, 3, 2, 0], "transition_levels": [{"charges": "+4/+3", "above_valence_band_eV": 0.65, "below_conduction_band_eV": 3.51}, {"charges": "+3/+2", "above_valence_band_eV": 0.82, "below_conduction_band_eV": 3.34}, {"charges": "+2/0", "above_valence_band_eV": 2.49, "below_conduction_band_eV": 1.67}], "capture_of_a_carrier": {"charge_before": 3, "captures": "electron", "zero_phonon_line_eV": 3.34, "relaxation_energy_eV": 1.21, "mean_phonon_energy_meV": 110, "huang_rhys_factor": null, "classical_barrier_to_nonradiative_capture_eV": 0.93, "emission_peak_if_radiative_eV": 2.13, "emission_width_at_300_K_eV": 0.87}, "further_charges_may_be_stable": true}}, "DD-RSH-CAM": {"method": {"name": "DD-RSH-CAM supercell at one k-point, with the atoms relaxed from where r²SCAN left them after a search in PBEsol, and corrected for its size, with r²SCAN's changes of energy in a larger supercell of 130 atoms", "program": "Our DFT code, after the semilocal runs in VASP 6.6.1, with our own scripts for the search, the relaxations and the size correction", "known_error": "As it's run here, against 9 measured levels of interstitials (all in Si or Ge), this method was 0.23 eV off on average, or 20% of the gap (54% at worst), and mostly too high, where guessing mid-gap is 26% off. Any that it didn't find in the gap (2) count as at its edge. That missed our pass mark, since it lacked over a fifth of the levels. It gave no value for 1 more. The tests of the method as it's run here weren't blind: the calculation, and our rules for which values count, were refined after results on those cases had been seen, though nothing was fitted to them."}, "values": {"host_band_gap_eV": 5.19, "stable_charges": [4, 3, 2, 0], "transition_levels": [{"charges": "+4/+3", "above_valence_band_eV": 1.19, "below_conduction_band_eV": 4.0}, {"charges": "+3/+2", "above_valence_band_eV": 1.47, "below_conduction_band_eV": 3.73}, {"charges": "+2/0", "above_valence_band_eV": 3.16, "below_conduction_band_eV": 2.03}], "capture_of_a_carrier": {"charge_before": 3, "captures": "electron", "zero_phonon_line_eV": 3.73, "relaxation_energy_eV": 1.33, "mean_phonon_energy_meV": 118, "huang_rhys_factor": null, "classical_barrier_to_nonradiative_capture_eV": 1.09, "emission_peak_if_radiative_eV": 2.4, "emission_width_at_300_K_eV": 0.94}, "further_charges_may_be_stable": true}}}, "agreement": "The functionals r²SCAN, HSE06 and DD-RSH-CAM agree that this defect can turn positive (a donor level), but not on its charges: in r²SCAN it is stable at a charge of +3, +2 and 0; in HSE06 and DD-RSH-CAM at +4, +3, +2 and 0. A level counts here however deep it is, and needn't dope the crystal. In r²SCAN a state at a disputed charge isn't counted, so that difference may not be real. Further charges may be stable in each. Of the levels that can be compared, (+3/+2) differs most: r²SCAN, HSE06 and DD-RSH-CAM put it 20%, 20% and 28% of the way up their gaps, and differ by 8% of the gap. These results aren't independent: the hybrids start from r²SCAN's structures and spins, or from each other's, and try no other charge, and r²SCAN takes HSE06's band edges.", "formation_energy_from_the_elements_in_mid_gap": {"about": "The guest comes from its element at 0 K, and any atom that it replaces returns to its own, so no compound limits their chemical potentials. The Fermi level is in the middle of HSE06's gap, and each method has its own lowest charge there. The elements have r²SCAN's structures and magnetic orders in each method, but for weak moments and moves worth under 0.05 eV, and any change that r²SCAN found in a larger supercell is added in each. Unless it's noted otherwise, the r²SCAN and rev-vdW-DF2 values are VASP's, shifted by our DFT code's difference from it on single points in r²SCAN. The HSE06 value comes from the same code and supercells as its levels, with no dispersion forces. The rev-vdW-DF2 value comes from single points in VASP on r²SCAN's structures and spins, at each charge within 0.5 eV of the lowest in r²SCAN. HSE06's and rev-vdW-DF2's formation energies haven't been checked against measurements. The shift of VASP's values is 0.37 eV downwards.", "r²SCAN": {"program": "VASP, shifted towards our DFT code", "charge": 2, "energy_eV": 7.09}, "HSE06": {"program": "our DFT code", "charge": 2, "energy_eV": 7.14, "by_charge_with_fermi_level_at_valence_band_top_eV": {"+4": 1.51, "+3": 2.16, "+2": 2.98, "0": 7.96}}, "rev-vdW-DF2": {"program": "VASP, shifted towards our DFT code", "charge": 2, "energy_eV": 6.82}, "agreement": {"on_the_sign": "they agree", "spread_eV": 0.32, "spread_as_percent_of_the_mean_size": 5}}, "explaining_quantities": {"about": "These are for the first supercell, and the charges that came out stable, except those whose energy is only an estimate. Each functional relaxes from the last one's structure, and stops once it's predicted to gain under 8 meV more (16 in r²SCAN, after its first step), so distances may be a few hundredths of an Å off its own minimum, or still the last one's. One k-point can split bonds that should be equal, by as much as 6% for a soft centre in a narrow gap, and so a splitting of that size doesn't show a real distortion. A guest's move off its site may be false too. Orbitals are Kohn–Sham ones at the supercell's one k-point, which misses the band edges, and count from that functional's own valence-band top with no correction for the cell's charge, so they aren't transition levels. The nearest atoms needn't all be bonded.", "host_band_edges_on_r²SCAN's_structure_with_the_mean_potentials_aligned": {"r²SCAN": {"valence_band_top_eV": 0.0, "conduction_band_bottom_eV": 2.83}, "HSE06": {"valence_band_top_eV": -0.73, "conduction_band_bottom_eV": 3.23}}, "host_static_permittivity_in_r²SCAN_principal_values": [23.8, 46.5, 46.5], "r²SCAN": {"moments_and_shares": "within VASP's atomic spheres", "by_charge": {"+4": {"is_settled": false, "nearest_atoms_Å": {"Ti": [2.35, 2.6], "O": [2.36, 2.66, 2.69, 2.73], "Ba": [2.78, 2.81]}, "largest_move_of_a_host_atom_Å": 1.69, "the_cell's_moment_μB": 0, "highest_filled_orbital": {"eV": 0.19, "percent_on_the_guest": 0}, "lowest_empty_orbital": {"eV": 2.67, "percent_on_the_guest": 0}}, "+3": {"nearest_atoms_Å": {"O": [2.36, 2.75, 2.78, 2.81, 2.85, 2.85, 2.87, 2.9], "Ti": [2.37, 2.47], "Ba": [2.86, 2.9]}, "largest_move_of_a_host_atom_Å": 2.22, "the_cell's_moment_μB": 1, "moment_on_the_guest_μB": 0.0, "highest_filled_orbital": {"eV": -0.21, "percent_on_the_guest": 0}, "lowest_empty_orbital": {"eV": 0.49, "percent_on_the_guest": 0}}, "+2": {"nearest_atoms_Å": {"O": [2.31, 2.69, 2.76, 2.77, 2.8], "Ti": [2.36, 2.47], "Ba": [2.83, 2.88]}, "largest_move_of_a_host_atom_Å": 2.08, "the_cell's_moment_μB": 0, "highest_filled_orbital": {"eV": 0.09, "percent_on_the_guest": 0}, "lowest_empty_orbital": {"eV": 2.76, "percent_on_the_guest": 0}}, "0": {"nearest_atoms_Å": {"Ti": [2.42, 2.48], "O": [2.47, 2.7, 2.75, 2.83, 2.84, 2.84, 2.87], "Ba": [2.85, 2.85]}, "largest_move_of_a_host_atom_Å": 2.24, "the_cell's_moment_μB": 0, "highest_filled_orbital": {"eV": 0.19, "percent_on_the_guest": 0}, "lowest_empty_orbital": {"eV": 2.75, "percent_on_the_guest": 0}}}}, "HSE06": {"moments_and_shares": "Hirshfeld's and Voronoi's, in our DFT code", "by_charge": {"+4": {"nearest_atoms_Å": {"Ti": [2.38, 2.64], "O": [2.41, 2.66, 2.7, 2.75], "Ba": [2.77, 2.83]}, "largest_move_of_a_host_atom_Å": 1.69, "the_cell's_moment_μB": 0, "highest_filled_orbital": {"eV": 0.26, "percent_on_the_guest": 0}, "lowest_empty_orbital": {"eV": 4.05, "percent_on_the_guest": 0}}, "+3": {"nearest_atoms_Å": {"O": [2.38, 2.74, 2.78, 2.81, 2.85, 2.87, 2.88, 2.92], "Ti": [2.39, 2.5], "Ba": [2.86, 2.92]}, "largest_move_of_a_host_atom_Å": 2.23, "the_cell's_moment_μB": 1, "moment_on_the_guest_μB": 0.0, "highest_filled_orbital": {"eV": -0.23, "percent_on_the_guest": 0}, "lowest_empty_orbital": {"eV": 1.96, "percent_on_the_guest": 0}}, "+2": {"nearest_atoms_Å": {"O": [2.33, 2.69, 2.76, 2.77, 2.8], "Ti": [2.38, 2.49], "Ba": [2.83, 2.9]}, "largest_move_of_a_host_atom_Å": 2.1, "the_cell's_moment_μB": 0, "highest_filled_orbital": {"eV": 0.18, "percent_on_the_guest": 0}, "lowest_empty_orbital": {"eV": 4.12, "percent_on_the_guest": 0}}, "0": {"nearest_atoms_Å": {"Ti": [2.45, 2.53], "O": [2.5, 2.7, 2.76, 2.83, 2.83, 2.84, 2.87], "Ba": [2.85, 2.88]}, "largest_move_of_a_host_atom_Å": 2.25, "the_cell's_moment_μB": 0, "highest_filled_orbital": {"eV": 0.07, "percent_on_the_guest": 0}, "lowest_empty_orbital": {"eV": 4.11, "percent_on_the_guest": 1}}}}, "DD-RSH-CAM": {"moments_and_shares": "Hirshfeld's and Voronoi's, in our DFT code", "by_charge": {"+4": {"nearest_atoms_Å": {"Ti": [2.39, 2.65], "O": [2.41, 2.66, 2.69, 2.76], "Ba": [2.77, 2.84]}, "largest_move_of_a_host_atom_Å": 1.7, "the_cell's_moment_μB": 0, "highest_filled_orbital": {"eV": 0.24, "percent_on_the_guest": 0}, "lowest_empty_orbital": {"eV": 5.07, "percent_on_the_guest": 0}}, "+3": {"nearest_atoms_Å": {"O": [2.38, 2.74, 2.79, 2.81, 2.87, 2.87, 2.88, 2.91], "Ti": [2.4, 2.51], "Ba": [2.87, 2.94]}, "largest_move_of_a_host_atom_Å": 2.25, "the_cell's_moment_μB": 1, "moment_on_the_guest_μB": 0.0, "highest_filled_orbital": {"eV": -0.23, "percent_on_the_guest": 0}, "lowest_empty_orbital": {"eV": 3.24, "percent_on_the_guest": 1}}, "+2": {"nearest_atoms_Å": {"O": [2.33, 2.71, 2.76, 2.78, 2.81], "Ti": [2.39, 2.5], "Ba": [2.85, 2.9]}, "largest_move_of_a_host_atom_Å": 2.12, "the_cell's_moment_μB": 0, "highest_filled_orbital": {"eV": 0.15, "percent_on_the_guest": 0}, "lowest_empty_orbital": {"eV": 5.16, "percent_on_the_guest": 0}}, "0": {"nearest_atoms_Å": {"Ti": [2.46, 2.55], "O": [2.5, 2.71, 2.77, 2.83, 2.84, 2.84, 2.88, 3.08], "Ba": [2.84, 2.89]}, "largest_move_of_a_host_atom_Å": 2.24, "the_cell's_moment_μB": 0, "highest_filled_orbital": {"eV": -0.01, "percent_on_the_guest": 0}, "lowest_empty_orbital": {"eV": 5.15, "percent_on_the_guest": 1}}}}}, "structure": {"host": {"relaxed_in": "r²SCAN", "relaxed_by": "our DFT code", "cell": {"a": 5.68, "c": 6.994}, "sites": [["Ba", "3a", 0, 0, 0], ["Ti", "3a", 0, 0, 0.4865], ["O", "9b", 0.1634, 0.8366, 0.3496]], "starting_structure": "a measured one from the Crystallography Open Database"}, "defect_in_r²SCAN": {"supercell_vectors_Å": [[-5.68, 6.558, -4.663], [2.84, 8.198, 4.663], [5.68, 6.558, -4.663]], "the_16_nearest_atoms_from_the_guest_by_charge_Å": {"+4, not settled": [["Ti", -0.56, 1.33, -1.85], ["O", -1.31, -1.92, -0.43], ["Ti", -0.24, -2.33, 1.13], ["O", 0.93, 0.42, -2.46], ["O", -1.76, 2.02, -0.31], ["O", 0.99, -1.34, 2.17], ["Ba", -0.41, 1.29, 2.43], ["Ba", 2.73, -0.58, -0.27], ["O", 1.35, 2.71, -0.31], ["O", -1.83, -1.34, 2.13], ["O", 1.04, -2.95, -0.1], ["O", -1.83, 0.33, -2.62], ["O", 2.34, 1.08, 2.1], ["Ba", -3.3, -0.42, -0.3], ["Ba", -0.35, -2.22, -2.76], ["O", -1.9, -3.19, -0.15]], "+3": [["O", -0.09, -1.21, -2.02], ["Ti", -1.87, 0.92, 1.14], ["Ti", 1.82, -0.94, -1.38], ["O", -0.13, 1.58, 2.24], ["O", -1.5, -0.88, 2.17], ["O", -1.57, 2.34, -0.05], ["O", 2.84, -0.1, -0.12], ["O", 1.37, -2.49, -0.2], ["Ba", 1.44, -0.93, 2.29], ["O", 1.42, 0.65, -2.41], ["Ba", 1.43, 2.52, -0.21], ["O", -2.9, -0.06, -0.08], ["Ba", -1.63, -2.62, -0.16], ["Ba", -1.66, 0.86, -2.55], ["O", 0.01, -2.19, -2.92], ["O", 2.72, 1.55, 2.16]], "+2": [["O", 0.22, -1.32, -1.88], ["Ti", 1.91, 0.86, 1.09], ["Ti", -1.68, -0.93, -1.54], ["O", 0.18, 1.54, 2.2], ["O", -2.74, -0.16, -0.23], ["O", 1.57, 2.28, -0.13], ["O", 1.57, -0.89, 2.14], ["Ba", -1.41, -0.99, 2.25], ["Ba", -1.39, 2.51, -0.25], ["O", -1.35, -2.58, -0.19], ["O", 2.94, -0.09, -0.13], ["O", -1.42, 0.66, -2.53], ["Ba", 1.69, -2.63, -0.18], ["Ba", 1.66, 0.77, -2.62], ["O", -2.67, 1.48, 2.11], ["O", -0.03, -2.12, -3.05]], "0": [["Ti", 1.63, 1.3, 1.22], ["O", -0.76, 1.4, -1.89], ["Ti", -1.71, -0.31, -1.76], ["O", -1.42, -2.3, -0.1], ["O", 1.5, -0.57, 2.24], ["O", -2.8, 0.26, -0.33], ["O", -0.07, -1.29, -2.53], ["O", 2.83, 0.25, -0.09], ["Ba", 1.57, -2.38, -0.08], ["Ba", -1.53, -0.57, 2.34], ["O", 0.1, 1.86, 2.17], ["O", 1.46, 2.65, -0.09], ["Ba", 1.61, 1.1, -2.53], ["Ba", -1.5, 2.84, 0.0], ["O", 0.01, -2.96, 2.2], ["O", 2.79, -1.38, -2.46]]}}}, "notes": {"on all the methods": ["Where this defect is positive, the Ar atom itself probably stays neutral, and the carriers lie mostly on the host's atoms, so those levels aren't Ar's own. It wasn't tested whether the same distortion would hold them without the Ar, and no barrier to it was calculated.", "Charges from +4 to −2 were calculated, in a supercell of 60 atoms whose images lie 9.8 Å apart. There, at one mean-value k-point, away from Γ, VASP relaxed 87 defect structures with PBEsol, and then, with r²SCAN, the best at each charge that the defect held. A relaxation stops, often at its first step in the second functional, once it is predicted to gain under 4 meV more in the first or 8 meV in the second (16 after its first step), and that gain is counted. One that runs out of steps may have up to 50 meV left. The size correction (after Kumagai and Oba) uses a static permittivity of 24 to 47 by axis. Of the structures in PBEsol, 48 began from random places, at charges of +4, +3, +2 and 0, and eight of these came to no usable end. Where PBEsol left other forms near the best there, the lowest few were relaxed in r²SCAN too. Last, one in PBEsol began from the best structure of a nearby charge. That stage, with its finds carried to nearby charges, lowered the first supercell's own state by 0.14 eV at +3 and 0.05 eV at +2.", "Only its likeliest places and some random ones were calculated, so a lower one may have been missed.", "A guest that takes a host atom's site, and leaves that atom between the others, can count as this defect too, but the search often misses such forms. The values aren't compared with those of the two as separate defects, which may cost less.", "At a charge of +3, +2 and 0 it has in effect taken one O's site in the first supercell, so the atom without a site is the host's.", "Only the nearest neighbours are listed, so longer bonds may be left out.", "Every value leaves out spin–orbit coupling, which in r²SCAN hardly changes the host's gap.", "The host was relaxed with its symmetry kept. On a coarser k-mesh that both codes took, VASP's gap with the supercell's PAW files differs from our DFT code's in HSE06 by −0.079 eV (−2.0%), and in DD-RSH-CAM by −0.089 eV (−1.8%). The conduction-band bottom is set by our DFT code's gap, so depths below it from VASP's cells would change by as much against VASP's own.", "DD-RSH-CAM's share of exact exchange comes from the electronic permittivity in r²SCAN, and wasn't made self-consistent. Fitted to the screening in the random-phase approximation on r²SCAN's bands, its inverse range is 1.46 Å⁻¹.", "The search can still miss a lower structure. In 91 settled defects of a random sample, twelve further random starting structures at each charge that they held lowered the least energy at some Fermi level by over 0.1 eV in 11, in r²SCAN's first supercell. The median of those falls was 0.4 eV (17% of the gap), and the largest 1.9 eV. Counting unstable charges too, 27 of 424 states fell by over 0.1 eV. This record's values include no such further random structures.", "At a charge of +3 and +2, the stage with random starts replaced the search's earlier state, for a gain of under 0.5 eV. That earlier state didn't go on to any larger supercell or hybrid, where it could be the lower. ", "To scale any error here, 0.1 eV is 2.5% of this crystal's gap in HSE06. The tests and other runs of ours that the methods' notes cite mostly used earlier builds of the programs."], "on r²SCAN": ["In r²SCAN the two codes differ on the level (+4/+3) by 0.21 eV, or 5% of the gap.", "Aligned by the mean electrostatic potential, HSE06's valence-band top lies 0.73 eV below r²SCAN's, and its conduction-band bottom 0.41 eV above r²SCAN's, whose gap is 2.83 eV with the supercell's settings. Unless it is said below, a deep level stays put while those edges move, so its depth changes by that edge's shift.", "With r²SCAN, VASP also relaxed the states that are stable or nearly so in a larger supercell, of 130 atoms whose images lie 12.7 Å apart, and corrected them likewise. That changed their energies by −0.38 eV at +4, −0.17 eV at +3, −0.12 eV at +2, −0.04 eV at +1 and +0.04 eV at 0. The results include those changes, while the structures and the relaxation that follows a capture are the first cell's. Any other charge takes the change of the nearest one that was repeated. Counting from the valence-band top, the first cell alone gave (+3/+2) at 0.76 eV; (+2/0) at 2.32 eV. Not all of that is settled. A still larger cell might move (+4/+3) and the formation energy by up to as much again, either way.", "The level (+2/0) takes more than one electron at once (negative U), and there the charge +1 lies 0.65 eV higher.", "At a charge of 0, it has 2 Ti at 2.42 to 2.48 Å, 7 O at 2.47 to 2.87 Å and 4 Ba at 2.85 to 3.21 Å, and one O atom has moved 2.2 Å away from it. At a charge of +2, it has 5 O at 2.31 to 2.80 Å and 2 Ti at 2.36 to 2.47 Å, and one O atom has moved 2.1 Å away from it, and two O have formed a bond of 1.44 Å. At a charge of +3, with one unpaired electron and 80% of the atoms' spin on three O, it has 7 O at 2.36 to 2.87 Å, 2 Ti at 2.37 to 2.47 Å and 1 Ba at 2.86 Å, and one O atom has moved 2.2 Å away from it, and two O have formed a bond of 1.33 Å. At a charge of +4, it has 2 Ti at 2.35 to 2.60 Å, 4 O at 2.36 to 2.73 Å and 3 Ba at 2.78 to 3.34 Å, and one O atom has moved 1.7 Å away from it, and two O have formed a bond of 1.44 Å.", "At a charge of +3 the defect can capture an electron from the conduction-band bottom, which frees 3.15 eV. The atoms then move, by 2.7 amu^½ Å in mass-weighted distance, and give 0.94 eV to phonons, so the emission peaks at 2.21 eV. Of that relaxation, 0.31 eV is the correction for the cell's size, mostly for the ions' polarisation beyond it. The motion and its forces are only those within the cell. By the forces that set off that motion, the phonons' mean energy is 90 meV, and so the Huang–Rhys factor is 10. That makes the band 0.68 eV wide at half its height in the cold, and 0.70 eV at 300 K. The two states' parabolas cross 1.3 eV up, which is the classical barrier to capture without light. Any error in HSE06's gap passes into these energies. Stiff modes rule the phonons' mean energy, so the Huang–Rhys factor is a lower bound. The electron is taken from its band's edge, though by this method it first traps itself in this crystal, by 0.26 eV, which would lower the zero-phonon line by as much. In our tests of an earlier version of this method in GaN, emission peaks were 0.15 to 0.9 eV too low, or 4 to 26% of its gap.", "At a charge of +4, some of the holes are in a bond between the host's own O atoms. In r²SCAN the lowest such bond that we found in the perfect crystal, calculated likewise, has its own level (+2/0) 0.36 eV above the valence-band top. The defect's state in r²SCAN lies only 0.14 eV lower than it would with such holes in such bonds far away, so they are taken as the host's, and that method counts no charge from +4 up. Whether a charge more positive than +3 is stable isn't known, since that turns on an energy that this method can't give.", "These numbers aren't settled, and are only for information. With the Fermi level at the valence-band top, the formation energy came out at 2.28 eV at a charge of +4. Counted from the valence-band top, the runs put the level (+4/+3) at 0.04 eV.", "In such a compound of Ti, HSE06's gap may be too wide as well as too narrow, and the levels' depths err with it. The edges' error also passes into the formation energies of charged states, and of those with a shallow or localised carrier.", "At a charge of +3 or +2, some of the holes are in a bond between the host's own O atoms. In r²SCAN the lowest such bond that we found in the perfect crystal, calculated likewise, has its own level (+2/0) 0.36 eV above the valence-band top. To move two of the defect's holes into one far away would cost 3.15 eV at +3 and 4.09 eV at +2.", "The chemical potentials rest on energies at 0 K in r²SCAN, by our DFT code, of the elements, the host and any competing phases, each relaxed within its symmetry and searched for lower magnetic states in small cells. Those phases were picked from lists of known and predicted crystals by earlier calculations and learned potentials' estimates, so one may have been missed. Unmeasured cells that seem to be only the host with a little of the guest weren't counted.", "Between the charges +4 and +3 this Ar's Bader charge changes by only 0.02 e, so the carriers that make that difference probably lie mostly on the host's atoms.", "Between the charges +3 and +2 this Ar's Bader charge changes by only 0.01 e, so the carriers that make that difference probably lie mostly on the host's atoms.", "Between the charges +2 and 0 this Ar's Bader charge changes by only 0.02 e, so the carriers that make that difference probably lie mostly on the host's atoms."], "on HSE06": ["Our DFT code then relaxed the perfect cell and five of the defect's structures in HSE06, on the same lattice. The perfect cell's atoms moved by up to 0.04 Å, which gained 0.23 eV, and the defect's structures were given the same moves beforehand. The valence-band top and the gap of 4.16 eV are HSE06's by our DFT code for the crystal's own cell, whose atoms were relaxed likewise, but on a k-mesh and with its symmetry kept. That widened the gap by 0.20 eV.", "At each structure's end our DFT code searched for a lower electronic state, with the net spin free. The atoms were held in that search, so it can miss a state that is lower only once they have moved. For the states that count it found none more than 0.03 eV lower.", "With r²SCAN, VASP also relaxed the states that are stable or nearly so in a larger supercell, of 130 atoms whose images lie 12.7 Å apart, and corrected them likewise. That changed their energies by −0.38 eV at +4, −0.17 eV at +3, −0.12 eV at +2, −0.04 eV at +1 and +0.04 eV at 0. HSE06 wasn't run in that cell, and its energies at those charges are given the same changes. A still larger cell might move a level by up to as much again, either way. Any other charge takes the change of the nearest one that was repeated.", "As the Fermi level rises through the gap, the defect's charge goes from +4 to +3, then +2, then 0. (+4/+3) lies 0.65 eV above the valence-band top and 3.51 eV below the conduction-band bottom. (+3/+2) lies 0.82 eV above the valence-band top and 3.34 eV below the conduction-band bottom. (+2/0) lies 2.49 eV above the valence-band top and 1.67 eV below the conduction-band bottom. It takes more than one electron at once (negative U), and there the charge +1 lies 0.86 eV higher. No negative state was found to be stable in the gap.", "Counting from the valence-band top, the study from r²SCAN's energies, in HSE06's gap of 3.96 eV on r²SCAN's structure, has (+4/+3) at 0.04 eV; (+3/+2) at 0.81 eV; (+2/0) at 2.40 eV. Not all of that study's levels are settled.", "At a charge of 0, it has 2 Ti at 2.45 to 2.53 Å, 7 O at 2.50 to 2.87 Å and 4 Ba at 2.85 to 3.25 Å, and one O atom has moved 2.2 Å away from it. At a charge of +2, it has 5 O at 2.33 to 2.80 Å, 2 Ti at 2.38 to 2.49 Å and 1 Ba at 2.83 Å, and one O atom has moved 2.1 Å away from it, and two O have formed a bond of 1.40 Å. At a charge of +3, with one unpaired electron and 82% of the atoms' spin on two O, it has 7 O at 2.38 to 2.88 Å, 2 Ti at 2.39 to 2.50 Å and 1 Ba at 2.86 Å, and one O atom has moved 2.2 Å away from it, and two O have formed a bond of 1.28 Å. At a charge of +4, it has 2 Ti at 2.38 to 2.64 Å, 4 O at 2.41 to 2.75 Å and 3 Ba at 2.77 to 3.35 Å, and one O atom has moved 1.7 Å away from it, and two O have formed a bond of 1.41 Å.", "The defect's own relaxation in HSE06 gained 0.24 eV at +4, 0.31 eV at +3, 0.24 eV at +2, 0.49 eV at +1 and 0.54 eV at 0.", "At a charge of +3 the defect can capture an electron from the conduction-band bottom, which frees 3.34 eV. The atoms then move, by 2.8 amu^½ Å in mass-weighted distance, and give 1.21 eV to phonons, so the emission peaks at 2.13 eV. Of that relaxation, 0.34 eV is the correction for the cell's size, mostly for the ions' polarisation beyond it. The motion and its forces are only those within the cell. By the forces that set off that motion, the phonons' mean energy is 110 meV. That makes the band 0.86 eV wide at half its height in the cold, and 0.87 eV at 300 K. The two states' parabolas cross 0.93 eV up, which is the classical barrier to capture without light. Any error in HSE06's gap passes into these energies. Stiff modes rule the phonons' mean energy, and far softer ones the atoms' motion, so that Huang–Rhys factor can't be trusted. This hybrid's light, as it's calculated here, wasn't checked against measurement.", "The charge +3 is stable by only 0.08 eV, which is within this method's error, so it may not be stable at all. In the study in r²SCAN, the last hole at a charge of +4 is bound hardly more deeply, if at all, than one that traps itself in the perfect crystal, which gains 0.28 eV with its self-interaction avoided. So it may belong or pass to the host, and that charge may not be stable. In such a compound of Ti, HSE06's gap may be too wide as well as too narrow, and the levels' depths err with it.", "The search didn't go past a charge of +4, at which two O are bonded to each other. Such a state can often take a further hole, so a higher charge may be stable.", "The search can miss holes that are trapped on separate anions, and the hybrid was given a further start for them only where its notes say so, on one choice of atoms. So a state with several holes may lie lower than any here, by some tenths of an eV or more, which would move or add levels on the valence band's side.", "At a charge of +4, +3 or +2, some of the holes are in a bond between the host's own O atoms. In HSE06 the lowest such bond that we found in the perfect crystal, calculated likewise, has its own level (+2/0) 0.62 eV above the valence-band top. To move two of the defect's holes into one far away would cost 0.24 eV at +4, 2.94 eV at +3 and 3.75 eV at +2. The perfect crystal wasn't tried with several such bonds, which may attract each other, so a level at which a second one forms may still be the host's."], "on DD-RSH-CAM": ["Our DFT code then relaxed the perfect cell and five of the defect's structures in DD-RSH-CAM, on the same lattice. The perfect cell's atoms moved by up to 0.04 Å, which gained 0.33 eV, and the defect's structures were given the same moves beforehand. The valence-band top and the gap of 5.19 eV are DD-RSH-CAM's by our DFT code for the crystal's own cell, whose atoms were relaxed likewise, but on a k-mesh and with its symmetry kept. That widened the gap by 0.26 eV. DD-RSH-CAM's share of exact exchange falls from 100% at short range to 19% at long range, which is the inverse of the crystal's electronic permittivity, and is half way between at 0.3 Å. Where a band edge is made of d levels whose shell isn't full, DD-RSH-CAM's gap can be far too wide: by 1 to 3 eV in the monoxides from MnO to NiO (Liu et al., 2020, J. Phys.: Condens. Matter 32, 015502). In our tests it is 0.7 eV too wide in TiO₂, whose shell is empty, and in LiCoO₂, whose cobalt has no moment, it is 6.5 eV where HSE06 gives 4.2.", "At each structure's end our DFT code searched for a lower electronic state, with the net spin free. The atoms were held in that search, so it can miss a state that is lower only once they have moved. For the states that count it found none more than 0.03 eV lower.", "With r²SCAN, VASP also relaxed the states that are stable or nearly so in a larger supercell, of 130 atoms whose images lie 12.7 Å apart, and corrected them likewise. That changed their energies by −0.38 eV at +4, −0.17 eV at +3, −0.12 eV at +2, −0.04 eV at +1 and +0.04 eV at 0. DD-RSH-CAM wasn't run in that cell, and its energies at those charges are given the same changes. A still larger cell might move a level by up to as much again, either way. Any other charge takes the change of the nearest one that was repeated.", "As the Fermi level rises through the gap, the defect's charge goes from +4 to +3, then +2, then 0. (+4/+3) lies 1.19 eV above the valence-band top and 4.00 eV below the conduction-band bottom. (+3/+2) lies 1.47 eV above the valence-band top and 3.73 eV below the conduction-band bottom. (+2/0) lies 3.16 eV above the valence-band top and 2.03 eV below the conduction-band bottom. It takes more than one electron at once (negative U), and there the charge +1 lies 0.91 eV higher. No negative state was found to be stable in the gap.", "Counting from the valence-band top, the study from r²SCAN's energies, in HSE06's gap of 4.0 eV, has (+4/+3) at 0.04 eV; (+3/+2) at 0.81 eV; (+2/0) at 2.40 eV. That puts (+4/+3) 3.92 eV, (+3/+2) 3.15 eV and (+2/0) 1.56 eV below HSE06's conduction-band bottom. Not all of that study's levels are settled.", "At a charge of 0, it has 2 Ti at 2.46 to 2.55 Å, 7 O at 2.50 to 2.88 Å and 4 Ba at 2.84 to 3.26 Å, and one O atom has moved 2.2 Å away from it. At a charge of +2, it has 5 O at 2.33 to 2.81 Å and 2 Ti at 2.39 to 2.50 Å, and one O atom has moved 2.1 Å away from it, and two O have formed a bond of 1.39 Å. At a charge of +3, with one unpaired electron and 86% of the atoms' spin on two O, it has 7 O at 2.38 to 2.88 Å, 2 Ti at 2.40 to 2.51 Å and 1 Ba at 2.87 Å, and one O atom has moved 2.3 Å away from it, and two O have formed a bond of 1.27 Å. At a charge of +4, it has 2 Ti at 2.39 to 2.65 Å, 4 O at 2.41 to 2.76 Å and 3 Ba at 2.77 to 3.32 Å, and one O atom has moved 1.7 Å away from it, and two O have formed a bond of 1.40 Å.", "The defect's own relaxation in DD-RSH-CAM gained 0.34 eV at +4, 0.47 eV at +3, 0.35 eV at +2, 0.68 eV at +1 and 0.78 eV at 0.", "At a charge of +3 the defect can capture an electron from the conduction-band bottom, which frees 3.73 eV. The atoms then move, by 3.0 amu^½ Å in mass-weighted distance, and give 1.33 eV to phonons, so the emission peaks at 2.40 eV. Of that relaxation, 0.35 eV is the correction for the cell's size, mostly for the ions' polarisation beyond it. The motion and its forces are only those within the cell. By the forces that set off that motion, the phonons' mean energy is 118 meV. That makes the band 0.93 eV wide at half its height in the cold, and 0.94 eV at 300 K. The two states' parabolas cross 1.1 eV up, which is the classical barrier to capture without light. Any error in DD-RSH-CAM's gap passes into these energies. Stiff modes rule the phonons' mean energy, and far softer ones the atoms' motion, so that Huang–Rhys factor can't be trusted. This hybrid's light, as it's calculated here, wasn't checked against measurement.", "In the study in r²SCAN, the last hole at a charge of +4 is bound hardly more deeply, if at all, than one that traps itself in the perfect crystal, which gains 0.28 eV with its self-interaction avoided. So it may belong or pass to the host, and that charge may not be stable.", "The search didn't go past a charge of +4, at which two O are bonded to each other. Such a state can often take a further hole, so a higher charge may be stable.", "The search can miss holes that are trapped on separate anions, and the hybrid was given a further start for them only where its notes say so, on one choice of atoms. So a state with several holes may lie lower than any here, by some tenths of an eV or more, which would move or add levels on the valence band's side.", "At a charge of +4, +3 or +2, some of the holes are in a bond between the host's own O atoms. In DD-RSH-CAM the lowest such bond that we found in the perfect crystal, calculated likewise, has its own level (+2/0) 1.25 eV above the valence-band top. To move two of the defect's holes into one far away would cost 0.15 eV at +4, 3.03 eV at +3 and 3.80 eV at +2. The perfect crystal wasn't tried with several such bonds, which may attract each other, so a level at which a second one forms may still be the host's."]}, "run_times": ["HSE06 single point, with a search for lower states, in our DFT code (60 atoms): 247 s on 8 vCPUs (AMD EPYC).", "HSE06 relaxation, with a search for lower states, in our DFT code, 2 runs (60 to 61 atoms): 240 to 2,165 s each on 8 vCPUs (AMD EPYC, Intel Xeon).", "HSE06 band edges of the host in our DFT code (5 atoms): 7 s on 16 vCPUs (AMD EPYC).", "HSE06 relaxation of the host's own cell in our DFT code (5 atoms): 13 s on 8 vCPUs (AMD EPYC).", "HSE06 band edges of the host in our DFT code (5 atoms): 16 s on 8 vCPUs (Intel Xeon).", "HSE06 relaxation, with a search for lower states, in our DFT code, 4 runs (61 atoms): 22 to 39 s each on one H200.", "HSE06 relaxation, with a search for lower states, in our DFT code (61 atoms): 18 s on one H100.", "DD-RSH-CAM single point, with a search for lower states, in our DFT code (60 atoms): 341 s on 8 vCPUs (AMD EPYC).", "DD-RSH-CAM relaxation, with a search for lower states, in our DFT code, 2 runs (60 to 61 atoms): 403 to 1,170 s each on 8 vCPUs (AMD EPYC).", "DD-RSH-CAM band edges of the host in our DFT code (5 atoms): 13 s on 16 vCPUs (AMD EPYC).", "DD-RSH-CAM relaxation of the host's own cell in our DFT code (5 atoms): 23 s on 8 vCPUs (AMD EPYC).", "DD-RSH-CAM band edges of the host in our DFT code (5 atoms): 83 s on 8 vCPUs (Intel Xeon).", "DD-RSH-CAM relaxation, with a search for lower states, in our DFT code, 3 runs (61 atoms): 33 to 48 s each on one H100.", "DD-RSH-CAM relaxation, with a search for lower states, in our DFT code, 3 runs (60 to 61 atoms): 29 to 46 s each on one H200.", "HSE06 single point, with a search for lower states, in our DFT code (61 atoms): 10 s on one H100.", "DD-RSH-CAM single point, with a search for lower states, in our DFT code (61 atoms): 17 s on one H100.", "HSE06 single point of a reference in our DFT code (1 atoms): 6 s on 8 vCPUs (AMD EPYC).", "r²SCAN single point, with a search for lower states, in our DFT code, 5 runs (60 to 61 atoms): 25 to 102 s each on 8 vCPUs (AMD EPYC, Intel Xeon).", "r²SCAN single point of a reference in our DFT code (1 atoms): 6 s on 8 vCPUs (Intel Xeon).", "G₀W₀ of the host in our DFT code (5 atoms): 6 s on 16 vCPUs (AMD EPYC).", "G₀W₀ of a doped supercell in our DFT code (61 atoms): 58 s on 16 vCPUs (AMD EPYC)."]}